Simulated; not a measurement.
{"formula": "AlTa4Te6Se2", "space_group": "Imm2", "property": "electric field gradients and quadrupole couplings", "method": {"name": "r²SCAN+rVV10", "program": "dft", "known_error": "In our tests on 74 crystals, none a known magnet or with a U, 83 quadrupole couplings lay typically 10% from the measured ones, but small ones can be far off, and in four salts with nearly degenerate d orbitals Fe's Mössbauer splittings were mostly 1.6 to 3 times too large."}, "notes": ["The gradients are for atoms at rest. Vzz is the tensor's principal value of largest size. A coupling is the size of eQVzz/h, for the isotope's tabulated quadrupole moment Q (Stone, IAEA, INDC(NDS)-0833, 2021). A site's number counts its element's sites in the structure's order.", "Spin–orbit coupling is left out, which can move the gradients at and beside Ta and Te. In our tests it moved some heavy elements' by next to nothing, and Bi's in Bi₂Se₃ by over half.", "The gradients are those of the magnetic state, whose order, uneven filling of the orbitals or slight distortion can give a site a gradient or an asymmetry that the structure's symmetry forbids. Where it makes a site's atoms differ, the largest is given. An NQR line leaves out the hyperfine field of that order, which would split it.", "The remaining notes are on the crystal's structure and ground state.", "r²SCAN+rVV10 can choose the wrong magnetic order, or give one to a crystal that really has none."], "caution": "Some of these results are doubtful; see the notes after them.", "structure": {"cell": {"a": 7.728, "b": 7.919, "c": 10.961}, "sites": [["Al", "2a", 0, 0, 0], ["Ta", "4c", 0.186, 0, 0.4148], ["Ta", "4d", 0, 0.21, 0.6059], ["Te", "4c", 0.2662, 0, 0.1455], ["Te", "4c", 0.2686, 0, 0.6578], ["Te", "4d", 0, 0.2786, 0.8753], ["Se", "4d", 0, 0.2623, 0.3803]], "relaxed_in": "r²SCAN+rVV10", "starting_structure": "a guess, made by putting other elements into another crystal's structure, and relaxing or resizing it with learned potentials"}, "values": {"sites": {"Al": {"Vzz_1e21_V_per_m2": -0.66, "asymmetry": 0.47, "Vzz_axis": "along b", "isotope": "27Al", "quadrupole_coupling_size_MHz": 2.33, "highest_NQR_line_MHz": 0.671}, "Ta1": {"Vzz_1e21_V_per_m2": 6.05, "asymmetry": 0.8, "isotope": "181Ta", "quadrupole_coupling_size_MHz": 464, "highest_NQR_line_MHz": 92.6}, "Ta2": {"Vzz_1e21_V_per_m2": -11.1, "asymmetry": 0.32, "isotope": "181Ta", "quadrupole_coupling_size_MHz": 853, "highest_NQR_line_MHz": 181}, "Te1": {"Vzz_1e21_V_per_m2": 12.1, "asymmetry": 0.13}, "Te2": {"Vzz_1e21_V_per_m2": -1.44, "asymmetry": 0.98}, "Te3": {"Vzz_1e21_V_per_m2": 15.5, "asymmetry": 0.14}, "Se": {"Vzz_1e21_V_per_m2": -2.38, "asymmetry": 0.19}}}, "ground_state": {"method": "r²SCAN+rVV10", "program": "dft", "energy_above_hull_meV_per_atom": 0, "magnetic_order": "ferromagnetic", "kind_of_order_is_decided_in_this_method": false}, "notes_on_the_results": {"notes": ["By Löwdin's projections, Al's p orbital along the axis of Vzz holds 0.64 electrons, and the two across it 0.61 each on average. These counts move charge from anions to cations, so they compare only between sites with like neighbours, and to about 0.03 electron. In our tests an imbalance of under 0.2 electron followed the gradient poorly.", "Where the asymmetry is near 1, Vzz's sign and axis say little.", "The remaining notes are on the crystal's structure and ground state.", "The magnetic order is undecided, since the lowest states are too close to rank with confidence.", "The gap depends on the order: in r²SCAN+rVV10 and on the same k-points, another state, with opposed spins and no net moment, has a gap that is 0.09 eV wider.", "In r²SCAN+rVV10, a gap as narrow as this crystal's is often half the real one, or less."]}, "run_times": {"this_property": ["r²SCAN+rVV10 single point with electric field gradients (13 atoms, 128 k-points, spin-polarised): 50 s on 16 vCPUs (AMD EPYC).", "r²SCAN+rVV10 single point (13 atoms, 128 k-points, spin-polarised): 42 s on 16 vCPUs (AMD EPYC).", "Together these used 25 vCPU-minutes."]}}